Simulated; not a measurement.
{"formula": "Sc2TiPt2In3", "space_group": "Amm2", "property": "orbital make-up of the electronic states", "method": {"name": "r²SCAN, with Löwdin's projections of the states", "program": "our DFT code", "known_error": "In our tests on 61 crystals, our DFT code and VASP agreed within 0.05 eV on a centre and 1 point on a share nine times in ten, but another choice of orbitals often changes a share by 10 to 60% of itself, and typically moves a centre by 0.1 eV, or by 0.3 for an early metal's d and 0.7 for a metal's p."}, "notes": ["Our DFT code projects the states on free atoms' orbitals, made orthogonal by Löwdin's method, and our own script averages over energy, so counts and shares are approximate.", "A shell's centre is the mean energy of the middle 80% of its filled states, over all its element's atoms, and its marks are the means around their 10% and 90% points. Its count includes its share of the bonds, so a formally empty shell has one too.", "Energies are from the Fermi level, and states are counted down to −12 eV, or −17 for Sc 3d, Ti 3d, In 5s and In 5p. A shell may have gaps between its marks, so its centre is a mean and needn't be a level. Weight in a distant band can pull a mark far out, and the centre too.", "Densities of states are of both spins, and are converged to about 5%, except beside narrow peaks and in dips. Those at the Fermi level are averaged over about 0.1 eV, so beside a steep edge they take in its tail.", "The rest of the states lies in shells that aren't named, such as most elements' outer s, or in no orbital, as between the atoms. Most metals' empty p shells aren't projected on, so their neighbours' counts and shares take in part of that weight.", "The d shell of Sc is wide enough to take in part of the neighbours' states, so its weight in the filled states and at the Fermi level can be too high.", "These states are calculated without spin–orbit coupling, which would split In 5p and Pt 5d."], "structure": {"cell": {"a": 3.268, "b": 12.851, "c": 7.427}, "sites": [["Sc", "4d", 0, 0.2105, 0], ["Ti", "2a", 0, 0, 0.3689], ["Pt", "4e", 0.5, 0.1612, 0.2931], ["In", "2b", 0.5, 0, 0.0268], ["In", "4e", 0.5, 0.1157, 0.6732]], "relaxed_in": "r²SCAN", "starting_structure": "a calculated one from the Open Quantum Materials Database"}, "values": {"filled_shells": {"Sc 3d": {"electrons_per_atom": 1.9, "centre_eV": -2.4, "lower_mark_eV": -5.4, "upper_mark_eV": -0.3}, "Ti 3d": {"electrons_per_atom": 2.8, "centre_eV": -2.06, "lower_mark_eV": -5.0, "upper_mark_eV": -0.2}, "Pt 5d": {"electrons_per_atom": 8.9, "centre_eV": -3.92, "lower_mark_eV": -4.9, "upper_mark_eV": -2.5}, "In 5s": {"electrons_per_atom": 1.1, "centre_eV": -6.01, "lower_mark_eV": -8.6, "upper_mark_eV": -2.2}, "In 5p": {"electrons_per_atom": 2.4, "centre_eV": -3.02, "lower_mark_eV": -6.9, "upper_mark_eV": -0.6}}, "states_at_the_fermi_level_per_eV_per_atom": 0.43, "mean_states_per_eV_per_atom_in_ranges_from_the_fermi_level": {"−1.5 to 0 eV": 0.57, "−0.3 to 0 eV": 0.54, "0 to 0.3 eV": 0.41, "0 to 1.5 eV": 0.8}, "shares_at_the_fermi_level_percent": {"Sc 3d": 28, "Ti 3d": 28, "In 5p": 21, "Pt 5d": 9, "In 5s": 2, "the rest": 11}, "states_at_the_fermi_level_per_eV_per_atom_of_its_element": {"Sc 3d": 0.49, "Ti 3d": 0.97, "Pt 5d": 0.15, "In 5s": 0.026, "In 5p": 0.24}}, "ground_state": {"method": "r²SCAN", "program": "our DFT code", "energy_above_hull_meV_per_atom": 7, "magnetic_order": "none"}, "notes_on_the_results": {"notes": ["Within 1.5 eV of the Fermi level the density of states, per eV and atom and averaged over about 0.1 eV, is highest (1.35) at +1.30 eV. Within 1.5 eV of the Fermi level it is lowest (0.40) at +0.15 eV."]}, "run_times": {"this_property": ["Our DFT code, r²SCAN single point with density of states (8 atoms, 396 k-points, 2,000-point k-mesh for the density of states): 39 s on 16 vCPUs (AMD EPYC)."]}}